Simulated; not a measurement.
{"fragment": "CCC", "formula": "C3", "face": "Mo(321)", "about": "Part of a survey of atoms and small clusters of C, B, Si and P, some with N or O, which a precursor or co-reactant might leave in the thermal atomic layer deposition of Mo on itself. The slab was cut from the crystal at rev-vdW-DF2's lattice (a = 3.149 Å), and is 8.2 Å thick, with its lowest 45% of atoms held. It has narrow (110) terraces, between close-packed steps. In rev-vdW-DF2's tests of this slab with Cl, CO and an adatom, a finer k-mesh than the energies' moved an energy of adsorption by up to 0.02 eV (0.9%), a wider cell (where the site was the same) by 0.010 eV (0.5%), and more held layers by 0.007 eV (0.4%), where the percentages are of those energies' mean size.", "method": "Plane-wave PAW DFT. rev-vdW-DF2 made the structures and vibrations, from starts that learned potentials proposed, and r²SCAN+rVV10, optB88-vdW and RPBE are single points on those structures. optB88-vdW is close kin to rev-vdW-DF2, so their agreement shows little, and RPBE has no dispersion, so it binds large fragments too weakly. A star marks what is adsorbed. Each fragment is alone in its cell on a clean face, where a film that grows is crowded and rough. Energies are electronic, with no zero-point energy unless they say so. The slab is Mo66, with its lowest 30 atoms held, in a cell of 1.11 nm² by 22.5 Å, with a dipole correction. Its k-mesh is 2×2 shifted for structures and 3×3 for energies, which are extrapolated from a Gaussian smearing of 0.2 eV. Each energy had a search for lower electronic states. rev-vdW-DF2's also tested for a magnet, and the other methods have spin only where it found one. Free molecules and solids were relaxed in rev-vdW-DF2 too, in cells and meshes of their own, and each method has one cutoff for them and the slab. Atoms count as bonded within 1.22 times the sum of their covalent radii plus 0.1 Å, and hollows of different stacking aren't told apart. Wavenumbers are with the slab held still, so by the reduced mass the stretch of a bond to one of its atoms is too low, by up to about half where that atom is much the lighter.", "search": "The learned potential PET-MAD relaxed 112 starts, which were made by docking it at random sites. It then tried 64 changes to the lowest. Another learned potential relaxed 144 more starts. DFT relaxed 3 of the proposed structures.", "known_errors": ["Against 9 binding energies of H, O and small molecules on Ru, Rh and Ir, derived from measurements, the mean absolute error was 0.33 eV (29% of the mean size) in rev-vdW-DF2, 0.49 (43%) in r²SCAN+rVV10, 0.33 (29%) in optB88-vdW and 0.29 (25%) in RPBE. In rev-vdW-DF2, all of them were too strong. RPBE's error is mostly that of NH₃ and two alkanes, which it binds too weakly or not at all. In rev-vdW-DF2, 7 differences between them of over 0.2 eV (0.61 on average) were 25% off, and 100% had the right sign. So rev-vdW-DF2 missed our pass mark (0.2 eV and 25%, with differences under 50% off and 85% right in sign). Trends between faces are barely tested. No measured case had a halogen, a precursor or a large ligand, or was on Mo or a compound.", "No measured case had B, Si, P, a bare cluster or a C–C scission, and the error in an energy of formation grows with each atom.", "A random 75 early fragments were searched again, about three times as hard and from another seed. In rev-vdW-DF2 that found a state over 0.1 eV lower (3% of a mean formation energy) in 6 of them, by at most 0.8 eV. The larger ones among them had had about 50 to 65 starts on PET-MAD, where later ones have 112."], "formation_energy_eV": {"reaction": "3 CH4(g) → CCC* + 6 H2(g)", "rev-vdW-DF2": 3.08, "r²SCAN+rVV10": 3.48, "optB88-vdW": 3.28, "RPBE": 4.15, "range": "1.07 eV, 31% of their mean size (0.40 eV without RPBE)", "signs": "agree"}, "formation_energy_per_atom_eV": {"rev-vdW-DF2": 1.03, "r²SCAN+rVV10": 1.16, "optB88-vdW": 1.09, "RPBE": 1.38}, "in_rev-vdW-DF2": {"bonded": "C to 4 Mo (×2); C to 3 Mo", "bonds_to_the_slab_Å": {"C1–Mo(s)": [2.18, 2.2, 2.21, 2.27], "C2–Mo(s)": [2.19, 2.2, 2.31], "C3–Mo(s)": [2.13, 2.2, 2.24, 2.26]}, "own_bonds_Å": {"C1–C2": 1.46, "C2–C3": 1.44}, "bader_charge_e": -2.18, "bader_charges_e": {"C1": -0.84, "C2": -0.52, "C3": -0.82}, "work_function_eV": {"clean": 4.45, "with_it": 4.57}, "d_band_centre_of_the_bonded_atoms_when_clean_eV": -0.2, "largest_move_of_a_slab_atom_Å": 0.2, "wavenumbers_cm-1": "312 383 427 450 468 485 548 911 1091", "poses_and_their_eV_above_it_on_the_structures_mesh": [["C to 4 Mo (×2); C to 3 Mo", 0.0], ["C to 4 Mo; C to 3 Mo (×2)", 0.32]], "structure_Å": "C1 0.00 0.00 0.16; C2 0.58 -1.28 0.55; C3 1.90 -1.68 0.14; Mo(s) -1.38 0.86 -1.32; Mo(s) 0.68 -1.05 -1.63; Mo(s) 1.46 1.45 -0.66; Mo(s) -1.52 -1.69 0.07; Mo(s) 0.61 -3.53 0.00; Mo(s) 2.69 -2.96 -1.46; Mo(s) 3.48 -0.49 -0.67"}, "run_times": ["a search for a fragment's poses with the learned potential PET-MAD (69 atoms): 200 s on 16 vCPUs (AMD EPYC).", "relaxations with a learned potential, and not DFT (69 atoms): 19 s on one shared H100.", "rev-vdW-DF2 relaxation of a slab, 4 runs (66 to 69 atoms): 29 to 65 s each on 16 vCPUs (AMD EPYC).", "rev-vdW-DF2 single point on a slab, with a search for lower electronic states, 3 runs (66 to 69 atoms): 15 to 564 s each on 16 vCPUs (AMD EPYC).", "r²SCAN+rVV10 single point on a slab, with a search for lower electronic states, 2 runs (66 to 69 atoms): 109 to 131 s each on 16 vCPUs (AMD EPYC).", "optB88-vdW single point on a slab, with a search for lower electronic states, 2 runs (66 to 69 atoms): 31 to 141 s each on 16 vCPUs (AMD EPYC, Intel Xeon).", "RPBE single point on a slab, with a search for lower electronic states, 2 runs (66 to 69 atoms): 29 to 44 s each on 16 vCPUs (AMD EPYC).", "rev-vdW-DF2 force constants of an adsorbate by finite differences in the DFT code (69 atoms): 199 s on 16 vCPUs (AMD EPYC)."]}